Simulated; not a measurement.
{"formula": "FeTa2F12", "space_group": "P-1", "property": "Bader charges", "method": {"name": "r²SCAN+U+rVV10 (U = 2.5 eV on Fe), with Bader's analysis of the density", "program": "our DFT code", "known_error": "In our tests on over 100 crystals, our DFT code's and VASP's mean charges of an element differed by 0.01 e in the median, and by about 0.3 e at most, in perchlorates, where our DFT code's match a calculation with all the electrons."}, "notes": ["Sites are numbered by element in the order of the structure's list, and are given only where an element's atoms differ by 0.05 e or more.", "A Bader charge is not an oxidation state: in a salt it's usually smaller, and in an alloy it also counts how the atoms share the space.", "Our own script averages the atoms' charges, and gives any maximum of the density on a bond between two like atoms of a non-metal or metalloid to those atoms.", "The values leave out spin–orbit coupling.", "The remaining notes are on the crystal's structure and ground state.", "In our tests on five chlorides and bromides, the gap in r²SCAN with a U was up to 1.5 eV too narrow. We have tested no fluoride, whose gap may be several eV too narrow.", "r²SCAN+U+rVV10 can choose the wrong magnetic order, or give one to a crystal that really has none."], "caution": "The crystal's structure or ground state is in some doubt; see the notes after the results.", "structure": {"cell": {"a": 4.951, "b": 5.443, "c": 8.731, "alpha": 74.61, "beta": 90.15, "gamma": 63.06}, "sites": [["Fe", "1a", 0, 0, 0], ["Ta", "2i", 0.2586, 0.517, 0.7266], ["F", "2i", 0.0323, 0.2608, 0.4528], ["F", "2i", 0.0061, 0.7308, 0.8663], ["F", "2i", 0.0719, 0.2655, 0.7994], ["F", "2i", 0.4511, 0.742, 0.0688], ["F", "2i", 0.4515, 0.7441, 0.71], ["F", "2i", 0.4608, 0.7357, 0.3711]], "relaxed_in": "r²SCAN+U+rVV10 (U = 2.5 eV on Fe)", "starting_structure": "a guess, made by putting other elements into another crystal's structure, and relaxing or resizing it with learned potentials"}, "values": {"mean_charges_e": {"Fe": 1.66, "Ta": 3.28, "F": -0.69}, "charges_of_unlike_sites_e": {"F1": -0.63, "F2": -0.73, "F3": -0.73, "F4": -0.75, "F5": -0.64, "F6": -0.64}, "mean_basin_volumes_Å3": {"Fe": 9.5, "Ta": 8.7, "F": 14.4}}, "ground_state": {"method": "r²SCAN+U+rVV10", "program": "our DFT code", "energy_above_hull_meV_per_atom": 0, "magnetic_order": "ferromagnetic", "kind_of_order_is_decided_in_this_method": false}, "notes_on_the_results": {"notes": ["The remaining notes are on the crystal's structure and ground state.", "The magnetic order is undecided, since the lowest states are too close to rank with confidence.", "The gap depends on the order: in r²SCAN+U+rVV10 and on the same k-points, another state, with opposed spins and no net moment, has a gap that is 0.05 eV wider."]}, "run_times": {"this_property": ["Our DFT code, r²SCAN+U+rVV10 single point with Bader charges (15 atoms, 224 k-points, spin-polarised): 42 s on 16 vCPUs (AMD EPYC)."]}}